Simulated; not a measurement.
{"formula": "Y6ZnAl", "space_group": "I4/mmm", "property": "a calculation that gave no result", "of": {"calculation": "the spins' linear response", "settings": {"transition": "Néel", "functional": "r2SCAN"}}, "method": {"name": "the spins' linear response, for the crystal as relaxed in r²SCAN", "program": "dft"}, "notes": ["The remaining notes are on the crystal's structure and ground state.", "r²SCAN can give a metal moments that are too large, or that the real one lacks, and can choose the wrong order."], "caution": "The crystal's structure or ground state is in some doubt; see the notes after the results.", "structure": {"cell": {"a": 5.118, "c": 17.461}, "sites": [["Y", "4e", 0, 0, 0.2538], ["Y", "8g", 0, 0.5, 0.1022], ["Zn", "2a", 0, 0, 0], ["Al", "2b", 0, 0, 0.5]], "relaxed_in": "r²SCAN", "starting_structure": "a calculated one from the Alexandria database"}, "ground_state": {"method": "r²SCAN", "program": "dft", "energy_above_hull_meV_per_atom": 43, "magnetic_order": "antiferromagnetic"}, "notes_on_the_results": {"notes": ["The calculation in r²SCAN gave no ordering temperature. The response couldn't be completed, as happens where a moment dies on the finer mesh or the state is unstable, so there are no values.", "The remaining notes are on the crystal's structure and ground state.", "In its magnetic order, a distortion strains the crystal by up to 0.3%, which is averaged out in the structure that is given."]}, "run_times": {"this_calculation": ["r²SCAN single point (16 atoms, 36 k-points, spin-polarised, light settings): 35 s on 4 vCPUs (AMD EPYC).", "r²SCAN single point with exchange couplings, stopped by an error (16 atoms, 300 k-points, spin-polarised): 3.2 min on 16 vCPUs (AMD EPYC).", "Together these used 54 vCPU-minutes."]}}